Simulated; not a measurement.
{"formula": "ErNiSb", "space_group": "F-43m", "property": "Bader charges", "method": {"name": "r²SCAN, with Bader's analysis of the density", "program": "our DFT code", "known_error": "In our tests on ten compounds of lanthanides with 4f in the core, our DFT code's charge on the lanthanide was 0.03 to 0.08 e higher than VASP's, and no other element's differed by more."}, "notes": ["A Bader charge is not an oxidation state: in a salt it's usually smaller, and in an alloy it also counts how the atoms share the space.", "Our own script averages the atoms' charges, and gives any maximum of the density on a bond between two like atoms of a non-metal or metalloid to those atoms.", "The values leave out spin–orbit coupling.", "The remaining notes are on the crystal's structure and ground state.", "Er is calculated as trivalent, with its 4f electrons held in the core, so their moment and levels are left out. Its PAW file is pslibrary's, regenerated with an added f projector that was set by agreement with VASP.", "The ground state's values with spin–orbit coupling are our DFT code's without it, plus the changes that VASP finds in r²SCAN, since our DFT code can't add it with our PAW files that hold 4f electrons in the core."], "caution": "The crystal's structure or ground state is in some doubt; see the notes after the results.", "values": {"mean_charges_e": {"Er": 1.54, "Ni": -0.74, "Sb": -0.8}, "mean_basin_volumes_Å3": {"Er": 15.8, "Ni": 16.4, "Sb": 29.4}}, "structure": {"cell": {"a": 6.268}, "sites": [["Er", "4a", 0, 0, 0], ["Ni", "4c", 0.25, 0.25, 0.25], ["Sb", "4b", 0.5, 0.5, 0.5]], "relaxed_in": "r²SCAN", "starting_structure": "a measured one from the Crystallography Open Database"}, "ground_state": {"method": "r²SCAN", "program": "our DFT code", "energy_above_hull_meV_per_atom": 0, "magnetic_order_without_4f_moments": "none"}, "notes_on_the_results": {"notes": ["The remaining notes are on the crystal's structure and ground state.", "Without spin–orbit coupling, a narrow gap in r²SCAN of a compound of Sb, Te, Hg or Tl can be too wide as well as too narrow."]}, "run_times": {"this_property": ["Our DFT code, r²SCAN single point with Bader charges (3 atoms, 9×9×9 k-mesh): 6 s on 4 vCPUs (AMD EPYC)."]}}